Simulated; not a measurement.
{"formula": "CaP", "space_group": "P-62m", "property": "point defect", "of": {"defect": "Ge on P's site", "site": ["P", "4h", "1/3", "2/3", 0.2007]}, "method": {"name": "r²SCAN supercell at one k-point, searched from several starting structures in PBEsol, corrected for its size, and set against HSE06's band edges", "program": "VASP 6.6.1, with our DFT code for the band edges and the permittivity, and pydefect 0.10.1 for the correction", "known_error": "Twenty-four acceptors' levels were 0.26 eV from measured ones on average, and mostly too deep; formation energies were 0.5 eV off for Schottky and Frenkel pairs, nearly all in halides, and a like calculation of neutral oxygen vacancies was 0.8 eV off."}, "caution": "Some of these results are doubtful; see the notes after them.", "values": {"host_band_gap_eV": 1.0, "stable_charges": [1, 0, -1], "transition_levels": [{"charges": "+1/0", "above_valence_band_eV": 0.15, "below_conduction_band_eV": 0.86}, {"charges": "0/-1", "above_valence_band_eV": 0.53, "below_conduction_band_eV": 0.48}], "formation_energy_with_fermi_level_at_valence_band_top_eV": {"+2": 1.47, "+1": 0.96, "0": 1.11, "-1": 1.64}, "formation_energy_with_fermi_level_in_mid_gap_eV": 1.11, "growth_for_these_energies": {"favours_the_defect": "most", "chemical_potentials_from_elements_at_0_K_eV": {"Ge": -0.04, "P": -0.87}, "in_equilibrium_with": ["solid Ca₅P₄ (structure by analogy)", "solid Ca₄GeP₄ (structure by analogy)"]}, "unpaired_electrons": {"+1": 2, "0": 1, "-1": 0}, "capture_of_a_carrier": {"charge_before": -1, "captures": "hole", "zero_phonon_line_eV": 0.53, "relaxation_energy_eV": 0.22, "mean_phonon_energy_meV": 31, "huang_rhys_factor": 7.1, "classical_barrier_to_nonradiative_capture_eV": 0.11, "emission_peak_if_radiative_eV": 0.31, "emission_width_at_300_K_eV": 0.27}}, "structure": {"cell": {"a": 7.638, "c": 5.724}, "sites": [["Ca", "3f", 0.3083, 0, 0], ["Ca", "3g", 0.6428, 0, 0.5], ["P", "2e", 0, 0, 0.3042], ["P", "4h", "1/3", "2/3", 0.2007]], "relaxed_in": "r²SCAN", "starting_structure": "a calculated one from the Materials Project"}, "ground_state": {"method": "r²SCAN", "program": "our DFT code", "energy_above_hull_meV_per_atom": 0, "magnetic_order": "none"}, "notes_on_the_results": {"notes": ["Charges from +3 to −1 were calculated, in a supercell of 48 atoms whose images lie 9.5 Å apart. There, at one mean-value k-point, away from Γ, VASP relaxed 15 defect structures with PBEsol, and then, with r²SCAN, the best at each charge that the defect held. A relaxation stops, often at its first step in the second functional, once it is predicted to gain under 4 meV more in the first or 8 meV in the second, and that gain is counted. One that runs out of steps may have up to 50 meV left. The size correction (after Kumagai and Oba) uses a static permittivity of 10.0 to 15.3 by axis. Of two sites it is on the one that is lowest at a charge of −1, by 0.03 eV in PBEsol. Its other charges were started only there, and on another site its levels may differ.", "Aligned by the mean electrostatic potential, HSE06's valence-band top lies 0.22 eV below r²SCAN's, and its conduction-band bottom 0.18 eV above r²SCAN's, whose gap is 0.61 eV with the supercell's settings. Unless it is said below, a deep level stays put while those edges move, so its depth changes by that edge's shift.", "At a charge of −1, it has 1 P at 2.43 Å and 3 Ca at 2.91 Å, where P had 1 P at 2.30 Å and 3 Ca at 2.89 Å. At a charge of 0, with one unpaired electron and 40% of the atoms' spin on one Ge, it has 1 P at 2.36 Å, where P had 1 P at 2.30 Å. At a charge of +1, with two unpaired electrons and 36% of the atoms' spin on one Ge, it has 1 P at 2.30 Å, where P had 1 P at 2.30 Å.", "At a charge of −1 the defect can capture a hole from the valence-band top, which frees 0.53 eV. The atoms then move, by 1.3 amu^½ Å in mass-weighted distance, and give 0.22 eV to phonons, so the emission peaks at 0.31 eV. Of that relaxation, 0.09 eV is the correction for the cell's size, mostly for the ions' polarisation beyond it. The motion and its forces are only those within the cell. By the forces that set off that motion, the phonons' mean energy is 31 meV, and so the Huang–Rhys factor is 7.1. That makes the band 0.20 eV wide at half its height in the cold, and 0.27 eV at 300 K. The two states' parabolas cross 0.11 eV up, which is the classical barrier to capture without light. Any error in HSE06's gap passes into these energies. Stiff modes rule the phonons' mean energy, so the Huang–Rhys factor is a lower bound. In our tests in GaN, this method's emission peaks were 0.15 to 0.9 eV too low.", "These numbers aren't settled, and are only for information. With the Fermi level at the valence-band top, the formation energy came out at 2.12 eV at a charge of +3.", "At a charge of +2, where it isn't stable, the last carriers may be the band's own, which only so small a cell holds near the defect. The level (+1/0) lies inside r²SCAN's own valence band, and would leave the gap if it moved with that edge to HSE06's. Each charge's spin was chosen at a k-point that splits degenerate levels, and in PBEsol unless another came close there, so a higher one may be the true one. Only the nearest neighbours are listed, so longer bonds may be left out.", "The remaining notes are on the crystal's structure and ground state.", "At its size, the gap in r²SCAN is typically 20 to 40% too narrow, by our tests, and can be under half the real one."]}, "run_times": {"this_property": ["Our DFT code, r²SCAN single point (12 atoms, 36 k-points): 12 s on 4 vCPUs (Intel Xeon).", "Our DFT code, HSE06 single point with band energies (12 atoms, 80 k-points, bands at 2 k-points): 78 s on 16 vCPUs (Intel Xeon).", "Our DFT code, r²SCAN single point with band energies (12 atoms, 80 k-points, bands at 4 k-points): 11 s on 4 vCPUs (Intel Xeon).", "Our DFT code, r²SCAN DFPT Γ-point phonons, permittivity and Born charges with their ground state (12 atoms, 96 k-points, 288-point k-mesh for the density and further k-points of its own for the field's response): 81 s on 16 vCPUs (AMD EPYC).", "pydefect, finite-size charge corrections, 34 runs: 2 to 4 s each on 4 vCPUs (AMD EPYC), summing to 1.8 min.", "Its runs, timed or not, include those on the perfect crystal, and any on an element, but not those behind its hull of competing phases."]}}